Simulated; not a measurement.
{"formula": "DyZn", "space_group": "Pm-3m", "property": "magnetic ground state among collinear orders", "method": {"name": "r²SCAN", "program": "our DFT code", "known_error": "On metals with no moment on V to Ni or in an f shell in our tests, it told rightly whether a magnet has a net moment or is an antiferromagnet in 4 of 7, gave moments to 7 of 18 that have no magnetic order, and made weak magnets' moments several times too large. Its competing phases and elements may have used one too. Put on one zero, their energies agreed within 0.13 meV per atom in nine of ten, but about one magnetic run in fifty ended in another state."}, "notes": ["The moments are spins alone, and a site's is that within a sphere whose radius is about 0.4 of its atom's shortest bond.", "The polarisation is averaged over about 0.1 eV.", "Dy is calculated as trivalent, with its 4f electrons held in the core, so their moment and levels are left out. Its PAW file is pslibrary's, regenerated with an added f projector that was set by agreement with VASP.", "This is the lowest state found from five collinear starts."], "caution": "Some of these results are doubtful; see the notes after them.", "structure": {"cell": {"a": 3.544}, "sites": [["Dy", "1a", 0, 0, 0], ["Zn", "1b", 0.5, 0.5, 0.5]], "relaxed_in": "r²SCAN", "starting_structure": "a calculated one from the Materials Project"}, "values": {"magnetic_order_without_4f_moments": "ferromagnetic", "kind_of_order_is_decided_in_this_method": false, "net_moment_without_4f_moments_μB_per_formula_unit": 0.13, "magnetisation_without_4f_moments_T": 0.034, "site_moments_without_4f_moments_μB": {"Dy": 0.05}, "spin_polarisation_at_fermi_level_percent_without_4f_moments": 7}, "measured": ["The measured magnetic order is ferromagnetic (quoted by Morin et al., Physical Review B, 1977). The calculation holds the 4f electrons of Dy in the core, and so leaves out their moments.", "A real order can be non-collinear, or repeat over a longer distance than any of the few arrangements that are calculated."], "ground_state": {"method": "r²SCAN", "program": "our DFT code", "energy_above_hull_meV_per_atom": 0}, "notes_on_the_results": {"notes": ["Its moments are too faint for the states to be ranked, so the kind of order isn't decided.", "Its only moments lie outside the 4f shells of Dy. The real crystal's order would be set by the 4f moments, which are left out.", "DFT often gives a metal weak moments, outside its 4f shells, that the real one lacks, so this one's may not be real."]}}